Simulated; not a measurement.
{"formula": "Ag5Ga4Sn", "space_group": "C2/m", "property": "plasma frequency and Fermi velocity", "method": {"name": "r²SCAN", "program": "The DFT code and BoltzTraP2 26.3.1", "known_error": "In our tests on 28 metals, its plasma frequencies missed the measured ones by 13% in the median and were mostly too high, most of all in the magnets Fe and FeSn, at 1.7 and 2.6 times the measured."}, "notes": ["BoltzTraP2 interpolated the bands from 6667 irreducible k-points. The sums over the Fermi surface are at 300 K, without spin–orbit coupling. The plasma frequency is Drude's, unscreened. All electrons are taken to have one mean free path λ, which isn't calculated. Correlations that make electrons heavier are left out.", "The remaining notes are on the crystal's structure and ground state.", "r²SCAN puts grey tin, the reference for Sn, about 0.1 eV per atom too far below white tin, the metal (against the real difference in Mehl et al., arXiv:2010.07168). So a metal's formation energy can be about 0.1 eV too high for each Sn atom, as our fit to measured intermetallics also finds, with a wide scatter. That changes its energy above the hull only where elemental Sn is a competing phase."], "values": {"plasma_frequency_eV": 6.27, "rms_fermi_velocity_1e5_m_per_s": 9.7, "resistivity_times_mean_free_path_1e-16_ohm_m2": 12.8, "lowest_plasma_frequency_eV": 5.3, "highest_plasma_frequency_eV": 6.87, "resistivity_times_mean_free_path_along_best_axis_1e-16_ohm_m2": 10.8, "resistivity_times_mean_free_path_along_worst_axis_1e-16_ohm_m2": 17.2}, "structure": {"cell": {"a": 15.054, "b": 3.056, "c": 8.475, "beta": 110.71}, "sites": [["Ag", "2a", 0, 0, 0], ["Ag", "4i", 0.2148, 0, 0.1172], ["Ag", "4i", 0.3929, 0, 0.707], ["Ga", "4i", 0.2011, 0, 0.5955], ["Ga", "4i", 0.4027, 0, 0.1601], ["Sn", "2c", 0, 0, 0.5]], "relaxed_in": "r²SCAN", "starting_structure": "a calculated one from the Alexandria database"}, "ground_state": {"method": "r²SCAN", "program": "dft", "energy_above_hull_meV_per_atom": 97, "magnetic_order": "none"}, "notes_on_the_results": {"notes": ["The plasma frequency is 6.87 eV along b, 6.54 at 3° from [10−1] and 5.30 at 20° from the normal to the ab plane, with a root mean square of 6.27. On their own k-mesh, these sums have 0.29 states per eV and atom at the Fermi level.", "The resistivity times λ is 10.8 × 10⁻¹⁶ Ω m² along b, 12.0 at 4° from [10−1] and 17.2 at 28° from the normal to the ab plane, with a harmonic mean of 12.8."]}, "run_times": {"this_property": ["r²SCAN single point with band energies, 16 runs (10 atoms, 300 k-points): from 13 s (bands at 128 k-points) to 55 s (bands at 1,111 k-points) on 16 vCPUs (AMD EPYC), summing to 8.7 min.", "BoltzTraP2, band interpolation and Boltzmann transport, 4 runs (10 atoms): from 9 s (5 bands, 128 irreducible k-points) to 37 s (6 bands, 2,431 irreducible k-points) on 4 vCPUs (AMD EPYC), summing to 74 s.", "BoltzTraP2, band interpolation and Boltzmann transport (10 atoms, 6 bands, 6,667 irreducible k-points): 1.9 min on 32 vCPUs (Intel Xeon).", "Together these used 3.4 vCPU-hours."]}}